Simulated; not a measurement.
{"formula": "TaNbMo2B4", "space_group": "Amm2", "property": "relaxed structure and formation energy", "method": {"name": "r²SCAN", "program": "dft", "known_error": "On alloys and other crystals with few anions or none in our tests, it missed measured formation enthalpies by 0.05 eV per atom and volumes by 1.5% on average. Its competing phases and elements may have used any of our builds. Put on one zero, their energies agreed within 0.13 meV per atom in nine of ten, but about one magnetic run in fifty ended in another state."}, "notes": ["A learned potential took the relaxation's first steps, and DFT finished it. No distortion of lower symmetry was looked for, except any that an order of spins or orbitals brings, so the crystal may be unstable against one.", "The values with spin–orbit coupling rest on a further run, with no atom moved. All the others leave it out.", "The hull is built from a list of measured and predicted phases of these elements, in the same method. Most of those were relaxed by a learned potential and then loosely by DFT, which in a few left the potential's cell as it was.", "In our tests the cohesive energies of 22 transition metals missed by 0.4 eV per atom on average, and a compound carries its elements' errors in proportion.", "The states at the Fermi level are averaged over about 0.1 eV.", "A label such as B1 counts that element's sites, in the structure's order.", "Our list of phases has no other structure of this formula, so none was compared."], "structure": {"cell": {"a": 6.237, "b": 3.226, "c": 8.579}, "sites": [["Ta", "2a", 0, 0, 0], ["Nb", "2b", 0.5, 0, 0], ["Mo", "4c", 0.2497, 0, 0.2905], ["B", "2a", 0, 0, 0.7068], ["B", "2b", 0.5, 0, 0.7059], ["B", "4c", 0.2492, 0, 0.5883]], "relaxed_in": "r²SCAN", "before_relaxation": {"source": "a calculated one, made by putting other elements into a structure from the Materials Project or the Crystallography Open Database and relaxing it with the learned potential PET-OMat", "space_group": "Amm2", "cell": {"a": 6.263, "b": 3.23, "c": 8.617}, "sites": [["Ta", "2a", 0, 0, 0], ["Nb", "2b", 0.5, 0, 0.0001], ["Mo", "4c", 0.2498, 0, 0.2905], ["B", "2a", 0, 0, 0.7063], ["B", "2b", 0.5, 0, 0.7064], ["B", "4c", 0.2488, 0, 0.5891]]}}, "values": {"formation_energy_eV_per_atom": -0.702, "energy_above_hull_meV_per_atom": 0, "cohesive_energy_eV_per_atom": 7.0, "band_gap_eV": 0.0, "states_at_fermi_level_per_eV_per_atom": 0.39, "unenhanced_sommerfeld_coefficient_mJ_per_K2_per_mol_of_atoms": 0.91, "density_g_per_cm3": 9.79, "volume_Å3_per_atom": 10.79, "magnetic_order": "none", "formation_energy_with_spin_orbit_eV_per_atom": -0.701, "band_gap_with_spin_orbit_eV": 0.0, "states_at_fermi_level_with_spin_orbit_per_eV_per_atom": 0.38, "dimensions_of_bonding": 3, "is_polar": true, "nearest_neighbours_Å": {"B–B": 1.86, "Mo–B": 2.35, "Ta–B": 2.36, "Nb–B": 2.37}, "neighbours": {"Ta": "7 B (4 at 2.36, 2 at 2.40 and 1 at 2.52 Å), 6 Mo (4 at 2.87 and 2 at 2.94 Å), 2 Nb at 3.12 Å and 2 Ta at 3.23 Å", "Nb": "7 B (4 at 2.37, 2 at 2.39 and 1 at 2.52 Å), 6 Mo (4 at 2.88 and 2 at 2.94 Å), 2 Ta at 3.12 Å and 2 Nb at 3.23 Å", "Mo": "7 B at 2.35 to 2.56 Å, 3 Ta (2 at 2.87 and 1 at 2.94 Å), 3 Nb (2 at 2.88 and 1 at 2.94 Å) and 4 Mo (1 at 3.11, 1 at 3.12 and 2 at 3.23 Å)", "B1": "2 B at 1.86 Å (114° apart), 4 Mo at 2.35 Å and 3 Ta (2 at 2.40 and 1 at 2.52 Å)", "B2": "2 B at 1.86 Å (114° apart), 4 Mo at 2.36 Å and 3 Nb (2 at 2.39 and 1 at 2.52 Å)", "B3": "2 B at 1.86 Å (114° apart), 2 Ta at 2.36 Å, 3 Mo (2 at 2.37 and 1 at 2.56 Å) and 2 Nb at 2.37 Å"}, "lowest_mixture_of_other_formulas": [{"formula": "NbMoB2", "space_group": "Amm2", "share_of_atoms": 0.5, "formation_energy_eV_per_atom": -0.694, "structure_is_by_analogy": true}, {"formula": "TaMoB2", "space_group": "Amm2", "share_of_atoms": 0.5, "formation_energy_eV_per_atom": -0.71, "structure_is_from": "the Materials Project"}], "energy_above_that_mixture_meV_per_atom": 0}, "notes_on_the_results": {"notes": ["The formation energy is relative to bcc Ta, bcc Nb, bcc Mo and α-rhombohedral B.", "No lower state came from starting with parallel or opposed spins."]}, "run_times": {"relaxation_and_ground_state": ["The learned potential PET-MAD, first guess at the structure, which DFT may not use (8 atoms): 12 s on 4 vCPUs (AMD EPYC).", "r²SCAN single point, 8 runs (8 atoms): from 7 s (400 k-points, light settings) to 20 s (384 k-points, spin-polarised, light settings) on 4 vCPUs (AMD EPYC), summing to 1.9 min.", "r²SCAN single point, 4 runs (16 atoms, spin-polarised, light settings): from 11 s (200 k-points) to 16 s (192 k-points) on 16 vCPUs (AMD EPYC), summing to 55 s.", "r²SCAN relaxation (8 atoms, 480 k-points, 6 steps): 8 s on 16 vCPUs (AMD EPYC).", "r²SCAN single point with band energies (8 atoms, 540 k-points, bands at 396 k-points): 9 s on 16 vCPUs (AMD EPYC).", "r²SCAN single point with density of states (8 atoms, 300 k-points, 2,400-point k-mesh for the density of states): 9 s on 16 vCPUs (AMD EPYC).", "r²SCAN+SOC single point with density of states (8 atoms, 300 k-points, 2,400-point k-mesh for the density of states): 23 s on 16 vCPUs (AMD EPYC).", "Together these used 36 vCPU-minutes."]}}